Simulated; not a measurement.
{"formula": "Ba3Bi2Se6", "space_group": "C2/m", "property": "effective masses", "method": {"name": "r²SCAN+rVV10 without spin–orbit coupling or phonons, as the bare bands' conductivity masses, averaged over each edge's carriers at 300 K", "program": "The DFT code and BoltzTraP2 26.3.1"}, "notes": ["A carrier's mass is the harmonic mean over directions.", "The distance to the next band is the least at one k-point, among the states within 0.1 eV of the edge.", "Spin–orbit coupling on its heavy atoms can change the masses markedly.", "Values are capped at 50 mₑ. A heavier mass is only rough, and the interpolation's noise can make it far too light.", "Coordinates of k are in the reciprocal axes of the conventional cell.", "The remaining notes are on the crystal's structure and ground state.", "The ground state's band edges weren't searched for again with spin–orbit coupling, so its gap with that may be too wide. The ground state's two gaps alone don't show whether spin–orbit coupling has inverted the bands.", "Without spin–orbit coupling, the gap in r²SCAN+rVV10 of a compound of Pb, Bi or Po can be far wider than the real one, as it is in PbTe and Bi₂Te₃.", "With spin–orbit coupling a gap in r²SCAN+rVV10 is usually too narrow, unless the bands are inverted, so it needn't be nearer the real one than the gap without."], "caution": "Some of these results are doubtful; see the notes after them.", "structure": {"cell": {"a": 14.861, "b": 4.388, "c": 22.179, "beta": 92.66}, "sites": [["Ba", "4i", 0.0943, 0, 0.3674], ["Ba", "4i", 0.1573, 0, 0.7623], ["Ba", "4i", 0.3656, 0, 0.0455], ["Bi", "4i", 0.1001, 0, 0.1372], ["Bi", "4i", 0.3663, 0, 0.4498], ["Se", "2a", 0, 0, 0], ["Se", "2c", 0, 0, 0.5], ["Se", "4i", 0.1896, 0, 0.2462], ["Se", "4i", 0.256, 0, 0.5797], ["Se", "4i", 0.275, 0, 0.9042], ["Se", "4i", 0.4383, 0, 0.34], ["Se", "4i", 0.4789, 0, 0.1719]], "relaxed_in": "r²SCAN+rVV10", "starting_structure": "a calculated one from the Open Quantum Materials Database"}, "values": {"electron_mass_mₑ": 0.44, "electron_masses_by_direction_mₑ": {"along b": 0.17, "along a": 1.3, "normal to the ab plane": "over 50"}, "electron_density_of_states_mass_mₑ": 0.89, "effective_density_of_conduction_states_at_300_K_per_cm3": 2.1e+19, "conduction_bottom_at": "zone-boundary point k = (1, 0, 0)", "distance_to_the_next_conduction_band_eV": 0.86, "hole_mass_mₑ": 3.4, "hole_masses_by_direction_mₑ": {"along b": 2.4, "along a": 2.4, "normal to the ab plane": 18}, "hole_density_of_states_mass_mₑ": 4.2, "effective_density_of_valence_states_at_300_K_per_cm3": 2.2e+20, "valence_top_at": "near k = (0, 0.17, 0)", "distance_to_the_next_valence_band_eV": 0.0}, "ground_state": {"method": "r²SCAN+rVV10", "program": "dft", "energy_above_hull_meV_per_atom": 50, "magnetic_order": "none"}, "notes_on_the_results": {"notes": ["Electrons, whose edge lies at the zone-boundary point k = (1, 0, 0): 0.17 mₑ along b, 1.29 along a and 2100 normal to the ab plane, with a harmonic mean of 0.44. Their density-of-states mass, with all bands and valleys, is 0.89 mₑ. At the edge's own wavevector, the next band lies 1.00 eV higher. Among the states within 0.1 eV of the edge, that vertical distance falls to about 0.86 eV."], "on_the_method": {"known_error": "We have no test on bands as narrow as its holes', whose masses depend strongly on the functional, and whose real carriers often hop as small polarons."}}, "run_times": {"this_property": ["r²SCAN+rVV10 single point with band energies, 6 runs (22 atoms, 40 k-points): from 20 s (bands at 28 k-points) to 1.8 min (bands at 320 k-points) on 16 vCPUs (AMD EPYC), summing to 7.0 min.", "BoltzTraP2, band interpolation and Boltzmann transport (22 atoms, 9 bands, 692 irreducible k-points): 18 s on 4 vCPUs (Intel Xeon).", "Together these used 1.9 vCPU-hours."]}}